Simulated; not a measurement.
{"formula": "Au5Al2Bi", "space_group": "Immm", "property": "Mössbauer parameters", "of": {"nucleus": "197Au"}, "method": {"name": "r²SCAN", "program": "dft", "known_error": "Those of linear gold(I) were 11 to 38% too small, and those of square-planar gold(III) up to 1.9 mm/s off, most of all where the measured one is near zero."}, "notes": ["Spin–orbit coupling is left out, which can move the gradients at and beside Au and Bi. In our tests it moved some heavy elements' by next to nothing, and Bi's in Bi₂Se₃ by over half.", "The line was fitted to shifts from −1.47 to +2.45 mm/s, so one outside that range may be further off."], "values": {"sites": {"Au1": {"isomer_shift_mm_per_s": null, "quadrupole_splitting_mm_per_s": -0.4, "Vzz_1e21_V_per_m2": -3.8, "asymmetry": 0.04, "Vzz_axis": "along c (towards a neighbouring Al)"}, "Au2": {"isomer_shift_mm_per_s": null, "quadrupole_splitting_mm_per_s": -1.92, "Vzz_1e21_V_per_m2": -18.1, "asymmetry": 0.02, "Vzz_axis": "at 51° to its shortest bond (to Al)"}}}, "structure": {"cell": {"a": 4.05, "b": 5.792, "c": 13.434}, "sites": [["Au", "2a", 0, 0, 0], ["Au", "8l", 0, 0.2532, 0.3613], ["Al", "4i", 0, 0, 0.2058], ["Bi", "2d", 0.5, 0, 0.5]], "relaxed_in": "r²SCAN", "starting_structure": "a calculated one from the Alexandria database"}, "ground_state": {"method": "r²SCAN", "program": "dft", "energy_above_hull_meV_per_atom": 66, "magnetic_order": "none"}, "notes_on_the_results": {"notes": ["The parameters are for atoms at rest. Velocities are for the γ ray of 77.3 keV. The splitting has the sign of eQVzz, for the ground level's tabulated quadrupole moment Q of +547 mb (Stone, IAEA, INDC(NDS)-0833, 2021). A site's number counts its element's sites in the structure's order.", "At Au1 the isomer shift comes out as +1.53 mm/s.", "At Au2 the isomer shift comes out as +3.30 mm/s.", "By Löwdin's projections in the DFT code, Au1's d orbitals hold 9.71 electrons, and dxy + dx²−y² − (dxz + dyz)/2 − dz² is +0.05, with z along the axis of Vzz; Au2's d orbitals hold 9.66 electrons, and dxy + dx²−y² − (dxz + dyz)/2 − dz² is +0.02, with z along the axis of Vzz. These counts move charge from anions to cations, so they compare only between sites with like neighbours, and to about 0.03 electron. A positive imbalance makes Vzz more positive, but uneven p orbitals, which aren't counted, often outweigh it.", "The isomer shift is against a source in Pt, from the density at the nucleus by a straight line that is fitted to the measured shifts of 12 sites. It misses those by nearly a fifth of their range, so the shift isn't given as a value.", "The remaining notes are on the crystal's structure and ground state.", "The crystal's relaxation began in space group C2/m with 8 atoms in the primitive cell, and ended within 0.03 Å of the higher symmetry of space group Immm."]}, "run_times": {"this_property": ["r²SCAN single point with electric field gradients (8 atoms, 2,560 k-points): 84 s on 16 vCPUs (Intel Xeon).", "r²SCAN single point with electric field gradients on a coarser k-mesh as a check (8 atoms, 1,248 k-points): 1.8 min on 4 vCPUs (Intel Xeon).", "r²SCAN single point (8 atoms, 576 k-points): 18 s on 16 vCPUs (AMD EPYC).", "Together these used 34 vCPU-minutes."]}}